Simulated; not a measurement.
{"formula": "Mn2Co4Zn3", "space_group": "P-3m1", "property": "Bader charges", "method": {"name": "r²SCAN, with Bader's analysis of the density", "program": "our DFT code", "known_error": "In our tests on over 100 crystals, our DFT code's and VASP's mean charges of an element differed by 0.01 e in the median, and by about 0.3 e at most, in perchlorates, where our DFT code's match a calculation with all the electrons."}, "notes": ["Sites are numbered by element in the order of the structure's list, and are given only where an element's atoms differ by 0.05 e or more.", "A Bader charge is not an oxidation state: in a salt it's usually smaller, and in an alloy it also counts how the atoms share the space.", "Our own script averages the atoms' charges, and gives any maximum of the density on a bond between two like atoms of a non-metal or metalloid to those atoms.", "Electrons between the atoms, as in an electride, count as an atom's unless the density has a maximum there.", "The remaining notes are on the crystal's structure and ground state.", "r²SCAN puts the magnetic metals Cr, Fe and Co too low in energy beside many of their compounds, so one that has been made can seem unstable, most of all where that element is among its competing phases.", "r²SCAN can give a metal moments that are too large, or that the real one lacks, and can choose the wrong order."], "values": {"mean_charges_e": {"Mn": 0.46, "Co": -0.26, "Zn": 0.04}, "charges_of_unlike_sites_e": {"Co1": -0.23, "Co2": -0.29, "Zn1": 0.09, "Zn2": 0.02}, "mean_basin_volumes_Å3": {"Mn": 11.2, "Co": 12.5, "Zn": 11.9}}, "structure": {"cell": {"a": 4.08, "c": 7.5}, "sites": [["Mn", "2d", "1/3", "2/3", 0.2135], ["Co", "2c", 0, 0, 0.3382], ["Co", "2d", "1/3", "2/3", 0.888], ["Zn", "1a", 0, 0, 0], ["Zn", "2d", "1/3", "2/3", 0.5631]], "relaxed_in": "r²SCAN", "starting_structure": "a calculated one from the Alexandria database"}, "ground_state": {"method": "r²SCAN", "program": "our DFT code", "energy_above_hull_meV_per_atom": 90, "magnetic_order": "ferromagnetic"}, "run_times": {"this_property": ["Our DFT code, r²SCAN single point with Bader charges (9 atoms, 1,176 k-points, spin-polarised): 37 s on 16 vCPUs (AMD EPYC)."]}}